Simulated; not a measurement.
{"formula": "CoO", "space_group": "R-3m", "property": "the electronic and static permittivities, Born charges and optical vibrations at Γ", "method": {"name": "the dielectric response, starting from the crystal as relaxed in r²SCAN+U (U = 2.3 eV on Co)", "program": "our DFT code", "run_in": "PBEsol+U", "as_run": ["Perturbation theory here doesn't take r²SCAN+U with spin, so the crystal was relaxed again in PBEsol+U, with a U of 3.32 eV on Co. Its cell is then 1.8% smaller, with the space group Fm-3m, and its gap on the k-mesh is 2.19 eV."], "by_quantity": ["birefringence: PBEsol+U, of the electrons alone, at long wavelengths, on the crystal relaxed again in that, with a U of 3.32 eV on Co; in size", "electronic permittivity, static permittivity: PBEsol+U, on the crystal relaxed again in that, with a U of 3.32 eV on Co", "refractive index: PBEsol+U, of the electrons alone, at long wavelengths, on the crystal relaxed again in that, with a U of 3.32 eV on Co"], "in_general": "Perturbation theory gives the electronic permittivity and Born charges, without dispersion corrections. Where it can't take the ground state's functional, the crystal is relaxed in another. Harmonic vibrations give the ions' part. Against measurements, r²SCAN's electronic permittivity was typically 5% off (HSE06's 2%), at worst 31% high or 66% low, and the top frequency 3%. Across 120 crystals, r²SCAN's static permittivity was typically 4% off below 20, and 21% above. Our DFT code gives the electrons' response and force constants. A repeat uses VASP. Our own scripts take slopes where VASP gives only forces or Berry phases, impose symmetry and sum rules, find the modes, and apply Gonze and Lee's formulas.", "caveats": ["In our tests on other crystals, without a U, PBEsol's electronic permittivity was typically 10% above measurement, and more at narrow gaps."]}, "notes": ["Our DFT code calculated the response to a field and the vibrations at Γ by perturbation theory in PBEsol+U, for the relaxed crystal, in its magnetic order and averaged over that order's domains."], "structure": {"cell": {"a": 3.025, "c": 7.321}, "sites": [["Co", "3a", 0, 0, 0], ["O", "3b", 0, 0, 0.5]], "relaxed_in": "r²SCAN+U (U = 2.3 eV on Co)", "starting_structure": "a measured one from the Crystallography Open Database"}, "values": {"electronic_permittivity": 6.57, "static_permittivity": 15.5, "refractive_index": 2.563, "birefringence": 0, "lowest_optical_vibration_at_Γ_in_cm⁻¹": 345, "highest_vibration_at_Γ_without_the_longitudinal_shift_in_cm⁻¹": 345, "highest_vibration_at_Γ_with_the_longitudinal_shift_in_cm⁻¹": 530}, "notes_on_the_results": {"notes": ["Perturbation theory here doesn't take r²SCAN+U with spin, so the crystal was relaxed again in PBEsol+U, with a U of 3.32 eV on Co. Its cell is then 1.8% smaller, with the space group Fm-3m, and its gap on the k-mesh is 2.19 eV. In our tests on other crystals, without a U, PBEsol's electronic permittivity was typically 10% above measurement, and more at narrow gaps.", "Electronic permittivity ε∞, with the ions held: 6.57. Well below the gap and above the vibrations, the mean gives a refractive index of 2.563.", "Born charges in e, as means over directions: Co +2.27, O −2.27.", "Static permittivity, with the ions free and the cell held: 15.5. The ions' part comes from the vibration at 345 cm⁻¹, whose kinetic energy is 79% O and 21% Co.", "Optical vibrations at Γ, without the longitudinal shift, in cm⁻¹: 345* (×3). Those marked * are infrared-active. With the field that a long polar wave brings, the highest frequency in any direction is 530 cm⁻¹."]}, "run_times": {"this_calculation": ["Our DFT code, PBEsol+U single point, 6 runs (4 atoms, spin-polarised): from 2 s (200 k-points, light settings) to 9 s (256 k-points) on 4 vCPUs (Intel Xeon), summing to 30 s.", "Our DFT code, PBEsol+U search for the lowest filling of the orbitals, 2 runs (4 atoms, 64 k-points, spin-polarised, light settings): 2 to 12 s each on 4 vCPUs.", "Our DFT code, PBEsol+U relaxation (4 atoms, 256 k-points, spin-polarised, 5 steps): 7 s on 4 vCPUs (Intel Xeon).", "Our DFT code, PBEsol+U single point with band energies, 3 runs (4 atoms, 1,323 k-points, spin-polarised): from 5 s (bands at 17 k-points) to 8 s (bands at 156 k-points) on 4 vCPUs (Intel Xeon), summing to 18 s.", "Our DFT code, PBEsol+U DFPT Γ-point phonons, permittivity and Born charges with their ground state (4 atoms, 392 k-points, 392-point k-mesh for the field's response in a reduced basis, spin-polarised): 1.9 min on 4 vCPUs (Intel Xeon).", "Together these used 12 vCPU-minutes."]}}